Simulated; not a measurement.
{"material": "amorphous Ca₂Nb₂O₇ on 4H-SiC", "family": "amorphous insulators on GaN and silicon carbide", "design": {"channel": "4H-SiC", "host": "Nb", "guest": "Ca", "share": 0.5, "nitrogen": 0}, "what": "one periodic stack of amorphous Ca₂Nb₂O₇ and 4H-SiC(0001), with two interfaces", "formula": "Ca18Nb18C120H24O75Si120", "method": "Quenched from the melt with the learned potential PET-MAD, and partly relaxed in r²SCAN with the channel's inner planes held. The barriers use this stack's line-up, HSE06 edges for the channel, and dielectric-dependent PBE0 edges for the vibrating glass. The channel is two mirrored halves, whose backs are capped with hydrogen and face each other across a gap.", "check_against_measurements": {"summary": "Barriers for holes were compared with 18 photoemission values from three groups, mostly of simple oxides on GaN. A change of insulator within one group's values was 0.63 eV off, against 1.03 eV for predicting no change, but among the metal oxides alone it was hardly better than predicting no change. Barriers for electrons failed the same check (1.6 eV off, no better than no change), and oxynitrides, the interface's own dipole and the other properties are unchecked.", "properties": {"barrier for holes": {"bar": "missed, with an error in a change of 0.63 eV, where 0.5 was allowed and predicting no change gives 1.03", "least_change_taken_as_resolved": "0.65 eV"}}, "failed": {"barrier for electrons": "an error in a change of 1.63 eV, against a bar of 0.50 and 1.60 for predicting no change"}}, "known_limit": "Against 12 measured cases on GaN and SiC, ten of this method's conduction edges were within about 0.8 eV, as often high as low. MgO's was about 3 eV too low, and that of an oxide of Al and Ti 1.5 eV too high. So a change in the barrier for electrons between insulators was no better than predicting none.", "caveats": ["By our own rule, a cell is partly crystallised if its cations' strongest Bragg peak is over half a perfect crystal's. Glassy ones have 0.15 to 0.4 of it, and some lie between.", "The hybrid's gaps of these glasses can miss those of real films by about 2 eV either way. Silica's is 9.9 eV against a measured 8.9 (Afanas'ev and Stesmans, 2000), and MgO's barriers on GaN are 2.3 eV for holes and 0.1 for electrons, against a measured 1.2 and 2.8 (Supardan and colleagues, 2019)."], "quench_ps": 13.8, "partly_crystallised": false, "strongest_bragg_peak_of_the_cations": 0.234, "barriers_ev": {"electrons": 0.106, "holes": 2.759}, "r2scan_gap_at_one_k_point_ev": 1.601, "largest_force_left_ev_angstrom": 0.536, "structure_from_learned_potential": {"lattice_angstrom": [[9.228, 5.328, 0.0], [-9.228, 5.328, 0.0], [0.0, 0.0, 50.76]], "sites_fractional": [["Si", 0.9947, 0.4957, 0.5406], ["Si", 0.1649, 0.8273, 0.5411], ["Si", 0.0012, 0.0035, 0.5419], ["Si", 0.1704, 0.3345, 0.5401], ["Si", 0.3313, 0.6641, 0.5405], ["Si", 0.3297, 0.1662, 0.5373], ["Si", 0.4996, 0.5008, 0.5394], ["Si", 0.6681, 0.8316, 0.5421], ["Si", 0.495, 0.9966, 0.5389], ["Si", 0.6583, 0.3297, 0.5382], ["Si", 0.838, 0.6724, 0.5417], ["Si", 0.8307, 0.1665, 0.5406], ["C", 0.1632, 0.6618, 0.528], ["C", 0.3294, 0.9964, 0.5271], ["C", 0.1642, 0.167, 0.527], ["C", 0.3337, 0.501, 0.5272], ["C", 0.4993, 0.8313, 0.5284], ["C", 0.4965, 0.3336, 0.5262], ["C", 0.6684, 0.667, 0.5281], ["C", 0.8326, 0.0004, 0.5288], ["C", 0.6639, 0.1641, 0.5272], ["C", 0.8302, 0.4989, 0.5284], ["C", 0.0033, 0.8368, 0.5283], ["C", 0.9995, 0.332, 0.5283], ["Si", 0.1657, 0.6656, 0.4906], ["Si", 0.3319, 0.9986, 0.4901], ["Si", 0.1655, 0.1664, 0.4902], ["Si", 0.3334, 0.5004, 0.4903], ["Si", 0.5001, 0.8327, 0.4908], ["Si", 0.4996, 0.3339, 0.4896], ["Si", 0.6673, 0.6671, 0.4909], ["Si", 0.8332, 0.9999, 0.4911], ["Si", 0.6664, 0.1658, 0.4901], ["Si", 0.833, 0.5004, 0.4907], ["Si", 0.0007, 0.8343, 0.491], ["Si", 1.0, 0.3331, 0.4907], ["C", 0.1667, 0.5, 0.478], ["C", 0.3333, 0.8333, 0.478], ["C", 0.1667, 1.0, 0.478], ["C", 0.3333, 0.3333, 0.478], ["C", 0.5, 0.6667, 0.478], ["C", 0.5, 0.1667, 0.478], ["C", 0.6667, 0.5, 0.478], ["C", 0.8333, 0.8333, 0.478], ["C", 0.6667, 1.0, 0.478], ["C", 0.8333, 0.3333, 0.478], ["C", 0.0, 0.6667, 0.478], ["C", 0.0, 0.1667, 0.478], ["Si", 0.1667, 0.5, 0.4407], ["Si", 0.3333, 0.8333, 0.4407], ["Si", 0.1667, 1.0, 0.4407], ["Si", 0.3333, 0.3333, 0.4407], ["Si", 0.5, 0.6667, 0.4407], ["Si", 0.5, 0.1667, 0.4407], ["Si", 0.6667, 0.5, 0.4407], ["Si", 0.8333, 0.8333, 0.4407], ["Si", 0.6667, 1.0, 0.4407], ["Si", 0.8333, 0.3333, 0.4407], ["Si", 0.0, 0.6667, 0.4407], ["Si", 0.0, 0.1667, 0.4407], ["C", 0.1667, 0.6667, 0.4282], ["C", 0.3333, 0.0, 0.4282], ["C", 0.1667, 0.1667, 0.4282], ["C", 0.3333, 0.5, 0.4282], ["C", 0.5, 0.8333, 0.4282], ["C", 0.5, 0.3333, 0.4282], ["C", 0.6667, 0.6667, 0.4282], ["C", 0.8333, 0.0, 0.4282], ["C", 0.6667, 0.1667, 0.4282], ["C", 0.8333, 0.5, 0.4282], ["C", 0.0, 0.8333, 0.4282], ["C", 0.0, 0.3333, 0.4282], ["Si", 0.1667, 0.6667, 0.3911], ["Si", 0.3333, 0.0, 0.3911], ["Si", 0.1667, 0.1667, 0.3911], ["Si", 0.3333, 0.5, 0.3911], ["Si", 0.5, 0.8333, 0.3911], ["Si", 0.5, 0.3333, 0.3911], ["Si", 0.6667, 0.6667, 0.3911], ["Si", 0.8333, 0.0, 0.3911], ["Si", 0.6667, 0.1667, 0.3911], ["Si", 0.8333, 0.5, 0.3911], ["Si", 0.0, 0.8333, 0.3911], ["Si", 0.0, 0.3333, 0.3911], ["C", 1.0, 0.5, 0.3788], ["C", 0.1667, 0.8333, 0.3788], ["C", 0.0, 0.0, 0.3788], ["C", 0.1667, 0.3333, 0.3788], ["C", 0.3333, 0.6667, 0.3788], ["C", 0.3333, 0.1667, 0.3788], ["C", 0.5, 0.5, 0.3788], ["C", 0.6667, 0.8333, 0.3788], ["C", 0.5, 1.0, 0.3788], ["C", 0.6667, 0.3333, 0.3788], ["C", 0.8333, 0.6667, 0.3788], ["C", 0.8333, 0.1667, 0.3788], ["Si", 1.0, 0.5, 0.3415], ["Si", 0.1667, 0.8333, 0.3415], ["Si", 0.0, 0.0, 0.3415], ["Si", 0.1667, 0.3333, 0.3415], ["Si", 0.3333, 0.6667, 0.3415], ["Si", 0.3333, 0.1667, 0.3415], ["Si", 0.5, 0.5, 0.3415], ["Si", 0.6667, 0.8333, 0.3415], ["Si", 0.5, 1.0, 0.3415], ["Si", 0.6667, 0.3333, 0.3415], ["Si", 0.8333, 0.6667, 0.3415], ["Si", 0.8333, 0.1667, 0.3415], ["C", 0.1667, 0.6667, 0.329], ["C", 0.3333, 0.0, 0.329], ["C", 0.1667, 0.1667, 0.329], ["C", 0.3333, 0.5, 0.329], ["C", 0.5, 0.8333, 0.329], ["C", 0.5, 0.3333, 0.329], ["C", 0.6667, 0.6667, 0.329], ["C", 0.8333, 0.0, 0.329], ["C", 0.6667, 0.1667, 0.329], ["C", 0.8333, 0.5, 0.329], ["C", 0.0, 0.8333, 0.329], ["C", 0.0, 0.3333, 0.329], ["H", 0.1667, 0.6667, 0.308], ["H", 0.3333, 0.0, 0.308], ["H", 0.1667, 0.1667, 0.308], ["H", 0.3333, 0.5, 0.308], ["H", 0.5, 0.8333, 0.308], ["H", 0.5, 0.3333, 0.308], ["H", 0.6667, 0.6667, 0.308], ["H", 0.8333, 0.0, 0.308], ["H", 0.6667, 0.1667, 0.308], ["H", 0.8333, 0.5, 0.308], ["H", 0.0, 0.8333, 0.308], ["H", 0.0, 0.3333, 0.308], ["Si", 0.0046, 0.5076, 0.9988], ["Si", 0.1708, 0.8378, 0.9998], ["Si", 0.0005, 0.0038, 0.9999], ["Si", 0.1672, 0.3376, 0.0011], ["Si", 0.3348, 0.6692, 0.0], ["Si", 0.3345, 0.1713, 0.0003], ["Si", 0.5041, 0.5051, 0.9982], ["Si", 0.6707, 0.8401, 0.0005], ["Si", 0.4992, 0.0039, 0.9991], ["Si", 0.6727, 0.3375, 0.9992], ["Si", 0.8331, 0.6697, 0.9976], ["Si", 0.8361, 0.1724, 0.0012], ["C", 0.1709, 0.6719, 0.0125], ["C", 0.3351, 0.0052, 0.0123], ["C", 0.1671, 0.1692, 0.0124], ["C", 0.3362, 0.5036, 0.0118], ["C", 0.5017, 0.8373, 0.0117], ["C", 0.503, 0.3373, 0.0115], ["C", 0.6681, 0.6714, 0.0117], ["C", 0.8362, 0.0044, 0.0128], ["C", 0.6666, 0.1679, 0.0121], ["C", 0.8361, 0.5051, 0.0118], ["C", 0.0019, 0.837, 0.0111], ["C", 0.0019, 0.3386, 0.0127], ["Si", 0.1671, 0.6673, 0.0495], ["Si", 0.3338, 0.001, 0.0495], ["Si", 0.1665, 0.1666, 0.0497], ["Si", 0.3341, 0.5009, 0.0493], ["Si", 0.5002, 0.834, 0.0494], ["Si", 0.5009, 0.3344, 0.0491], ["Si", 0.6669, 0.6671, 0.0491], ["Si", 0.834, 0.0004, 0.0499], ["Si", 0.6663, 0.1668, 0.0494], ["Si", 0.8338, 0.5012, 0.0489], ["Si", 0.0, 0.8335, 0.0489], ["Si", 0.0002, 0.3346, 0.0497], ["C", 0.1667, 0.5, 0.0619], ["C", 0.3333, 0.8333, 0.0619], ["C", 0.1667, 1.0, 0.0619], ["C", 0.3333, 0.3333, 0.0619], ["C", 0.5, 0.6667, 0.0619], ["C", 0.5, 0.1667, 0.0619], ["C", 0.6667, 0.5, 0.0619], ["C", 0.8333, 0.8333, 0.0619], ["C", 0.6667, 1.0, 0.0619], ["C", 0.8333, 0.3333, 0.0619], ["C", 0.0, 0.6667, 0.0619], ["C", 0.0, 0.1667, 0.0619], ["Si", 0.1667, 0.5, 0.0992], ["Si", 0.3333, 0.8333, 0.0992], ["Si", 0.1667, 1.0, 0.0992], ["Si", 0.3333, 0.3333, 0.0992], ["Si", 0.5, 0.6667, 0.0992], ["Si", 0.5, 0.1667, 0.0992], ["Si", 0.6667, 0.5, 0.0992], ["Si", 0.8333, 0.8333, 0.0992], ["Si", 0.6667, 1.0, 0.0992], ["Si", 0.8333, 0.3333, 0.0992], ["Si", 0.0, 0.6667, 0.0992], ["Si", 0.0, 0.1667, 0.0992], ["C", 0.1667, 0.6667, 0.1116], ["C", 0.3333, 0.0, 0.1116], ["C", 0.1667, 0.1667, 0.1116], ["C", 0.3333, 0.5, 0.1116], ["C", 0.5, 0.8333, 0.1116], ["C", 0.5, 0.3333, 0.1116], ["C", 0.6667, 0.6667, 0.1116], ["C", 0.8333, 0.0, 0.1116], ["C", 0.6667, 0.1667, 0.1116], ["C", 0.8333, 0.5, 0.1116], ["C", 0.0, 0.8333, 0.1116], ["C", 0.0, 0.3333, 0.1116], ["Si", 0.1667, 0.6667, 0.1488], ["Si", 0.3333, 0.0, 0.1488], ["Si", 0.1667, 0.1667, 0.1488], ["Si", 0.3333, 0.5, 0.1488], ["Si", 0.5, 0.8333, 0.1488], ["Si", 0.5, 0.3333, 0.1488], ["Si", 0.6667, 0.6667, 0.1488], ["Si", 0.8333, 0.0, 0.1488], ["Si", 0.6667, 0.1667, 0.1488], ["Si", 0.8333, 0.5, 0.1488], ["Si", 0.0, 0.8333, 0.1488], ["Si", 0.0, 0.3333, 0.1488], ["C", 1.0, 0.5, 0.1611], ["C", 0.1667, 0.8333, 0.1611], ["C", 0.0, 0.0, 0.1611], ["C", 0.1667, 0.3333, 0.1611], ["C", 0.3333, 0.6667, 0.1611], ["C", 0.3333, 0.1667, 0.1611], ["C", 0.5, 0.5, 0.1611], ["C", 0.6667, 0.8333, 0.1611], ["C", 0.5, 1.0, 0.1611], ["C", 0.6667, 0.3333, 0.1611], ["C", 0.8333, 0.6667, 0.1611], ["C", 0.8333, 0.1667, 0.1611], ["Si", 1.0, 0.5, 0.1984], ["Si", 0.1667, 0.8333, 0.1984], ["Si", 0.0, 0.0, 0.1984], ["Si", 0.1667, 0.3333, 0.1984], ["Si", 0.3333, 0.6667, 0.1984], ["Si", 0.3333, 0.1667, 0.1984], ["Si", 0.5, 0.5, 0.1984], ["Si", 0.6667, 0.8333, 0.1984], ["Si", 0.5, 1.0, 0.1984], ["Si", 0.6667, 0.3333, 0.1984], ["Si", 0.8333, 0.6667, 0.1984], ["Si", 0.8333, 0.1667, 0.1984], ["C", 0.1667, 0.6667, 0.2108], ["C", 0.3333, 0.0, 0.2108], ["C", 0.1667, 0.1667, 0.2108], ["C", 0.3333, 0.5, 0.2108], ["C", 0.5, 0.8333, 0.2108], ["C", 0.5, 0.3333, 0.2108], ["C", 0.6667, 0.6667, 0.2108], ["C", 0.8333, 0.0, 0.2108], ["C", 0.6667, 0.1667, 0.2108], ["C", 0.8333, 0.5, 0.2108], ["C", 0.0, 0.8333, 0.2108], ["C", 0.0, 0.3333, 0.2108], ["H", 0.1667, 0.6667, 0.2319], ["H", 0.3333, 0.0, 0.2319], ["H", 0.1667, 0.1667, 0.2319], ["H", 0.3333, 0.5, 0.2319], ["H", 0.5, 0.8333, 0.2319], ["H", 0.5, 0.3333, 0.2319], ["H", 0.6667, 0.6667, 0.2319], ["H", 0.8333, 0.0, 0.2319], ["H", 0.6667, 0.1667, 0.2319], ["H", 0.8333, 0.5, 0.2319], ["H", 0.0, 0.8333, 0.2319], ["H", 0.0, 0.3333, 0.2319], ["Nb", 0.3426, 0.9262, 0.8395], ["Nb", 0.4045, 0.228, 0.7313], ["O", 0.6332, 0.3062, 0.5702], ["O", 0.6776, 0.3025, 0.6646], ["Nb", 0.3417, 0.8225, 0.9447], ["O", 0.4932, 0.4966, 0.5717], ["O", 0.4379, 0.1286, 0.7002], ["O", 0.7609, 0.128, 0.7338], ["Ca", 0.5274, 0.3397, 0.9417], ["Nb", 0.3486, 0.4673, 0.6006], ["Nb", 0.8542, 0.9288, 0.7918], ["O", 0.6788, 0.9037, 0.7856], ["O", 0.8727, 0.8955, 0.8281], ["Ca", 0.159, 0.7516, 0.6631], ["Ca", 0.4133, 0.1954, 0.6585], ["O", 0.9955, 0.0164, 0.9661], ["O", 0.977, 0.5188, 0.672], ["O", 0.9898, 0.3891, 0.8875], ["Nb", 0.4445, 0.1242, 0.5938], ["O", 0.239, 0.0432, 0.7357], ["O", 0.3114, 0.0414, 0.6192], ["O", 0.6871, 0.866, 0.9675], ["O", 0.5492, 0.2285, 0.7514], ["O", 0.6261, 0.3075, 0.9008], ["Ca", 0.9415, 0.7247, 0.8234], ["O", 0.7983, 0.8875, 0.918], ["O", 0.053, 0.3376, 0.7239], ["O", 0.3125, 0.0639, 0.8619], ["O", 0.4615, 0.8954, 0.8604], ["O", 0.478, 0.9914, 0.9666], ["O", 0.8305, 0.6787, 0.9661], ["O", 0.0049, 0.8534, 0.8784], ["Ca", 0.5842, 0.0498, 0.8935], ["O", 0.8281, 0.1858, 0.5733], ["O", 0.1563, 0.7608, 0.8391], ["O", 0.895, 0.7886, 0.7799], ["O", 0.1623, 0.9739, 0.6682], ["O", 0.5085, 0.5088, 0.9663], ["O", 0.022, 0.1707, 0.9249], ["Ca", 0.684, 0.6258, 0.6012], ["O", 0.5013, 0.6101, 0.6882], ["Nb", 0.6583, 0.5911, 0.6921], ["Ca", 0.0548, 0.8861, 0.6016], ["Ca", 0.8613, 0.3706, 0.9403], ["O", 0.8936, 0.3306, 0.6253], ["O", 0.3341, 0.164, 0.5694], ["O", 0.7883, 0.7258, 0.7141], ["Nb", 0.8268, 0.4637, 0.6499], ["O", 0.9791, 0.4843, 0.5736], ["O", 0.3249, 0.6592, 0.573], ["O", 0.8327, 0.5575, 0.8565], ["Nb", 0.2005, 0.2174, 0.9437], ["O", 0.325, 0.1783, 0.9673], ["O", 0.4062, 0.8793, 0.7403], ["Ca", 0.5717, 0.6837, 0.9357], ["O", 0.4198, 0.9885, 0.8077], ["O", 0.2058, 0.776, 0.9175], ["O", 0.0301, 0.6663, 0.622], ["Ca", 0.6872, 0.2623, 0.7092], ["O", 0.1872, 0.0445, 0.9193], ["Ca", 0.7773, 0.8465, 0.8714], ["Nb", 0.1675, 0.6498, 0.6012], ["O", 0.7543, 0.4632, 0.6122], ["O", 0.3338, 0.3462, 0.9224], ["O", 0.4902, 0.6343, 0.6163], ["O", 0.8885, 0.5734, 0.9117], ["O", 0.5842, 0.4064, 0.7071], ["O", 0.8565, 0.6918, 0.573], ["Nb", 0.9383, 0.201, 0.891], ["O", 0.1722, 0.331, 0.9687], ["O", 0.9742, 0.0875, 0.767], ["O", 0.7856, 0.1413, 0.9194], ["O", 0.1859, 0.8412, 0.9676], ["O", 0.6153, 0.1675, 0.6122], ["Nb", 0.3206, 0.9132, 0.7126], ["O", 0.2325, 0.2612, 0.6745], ["O", 0.0172, 0.5139, 0.9676], ["O", 0.188, 0.34, 0.572], ["Ca", 0.0752, 0.6422, 0.8812], ["O", 0.4761, 0.9927, 0.5717], ["Nb", 0.7982, 0.3317, 0.5956], ["O", 0.6801, 0.3309, 0.9675], ["Ca", 0.5264, 0.8508, 0.6017], ["O", 0.3402, 0.3558, 0.7358], ["O", 0.0837, 0.1587, 0.8744], ["O", 0.3422, 0.6777, 0.9667], ["Ca", 0.5573, 0.0261, 0.7691], ["O", 0.6435, 0.6089, 0.8944], ["Ca", 0.9992, 0.8497, 0.7347], ["Nb", 0.0746, 0.0802, 0.671], ["O", 0.9917, 0.0563, 0.6378], ["O", 0.1233, 0.7783, 0.7103], ["Ca", 0.006, 0.7903, 0.9379], ["O", 0.0104, 0.0204, 0.5738], ["O", 0.3711, 0.8564, 0.6825], ["O", 0.9665, 0.0443, 0.7048], ["O", 0.1683, 0.8075, 0.5735], ["Ca", 0.2818, 0.4554, 0.7044], ["Nb", 0.1552, 0.0359, 0.8835], ["Nb", 0.8331, 0.0203, 0.9447], ["O", 0.1805, 0.4823, 0.6133], ["Ca", 0.011, 0.1957, 0.602], ["O", 0.3127, 0.7793, 0.6212], ["Nb", 0.7336, 0.501, 0.8886], ["Nb", 0.9424, 0.1534, 0.7331], ["O", 0.8396, 0.1708, 0.9688], ["O", 0.788, 0.0743, 0.87], ["O", 0.3692, 0.3313, 0.6182], ["O", 0.4932, 0.854, 0.9222], ["O", 0.7558, 0.5976, 0.6583], ["O", 0.6688, 0.8276, 0.5738]]}, "structure_after_r2scan": {"lattice_angstrom": [[9.228, 5.328, 0.0], [-9.228, 5.328, 0.0], [0.0, 0.0, 50.76]], "sites_fractional": [["Si", 0.0004, 0.5007, 0.5391], ["Si", 0.1693, 0.8346, 0.5404], ["Si", 0.0035, 0.0061, 0.5417], ["Si", 0.1698, 0.337, 0.5396], ["Si", 0.3358, 0.6672, 0.5399], ["Si", 0.3359, 0.1692, 0.5389], ["Si", 0.4987, 0.5, 0.5392], ["Si", 0.672, 0.8323, 0.5413], ["Si", 0.5007, 0.9985, 0.5397], ["Si", 0.6663, 0.3336, 0.5383], ["Si", 0.8383, 0.6712, 0.5412], ["Si", 0.8341, 0.169, 0.5403], ["C", 0.1678, 0.6673, 0.528], ["C", 0.3347, 0.0004, 0.5276], ["C", 0.1694, 0.1697, 0.5277], ["C", 0.3345, 0.5024, 0.5269], ["C", 0.5031, 0.8335, 0.5282], ["C", 0.5012, 0.3348, 0.5269], ["C", 0.6689, 0.6658, 0.5279], ["C", 0.8356, 0.0028, 0.5285], ["C", 0.6667, 0.166, 0.5275], ["C", 0.8348, 0.5018, 0.5276], ["C", 0.0039, 0.8379, 0.5285], ["C", 0.001, 0.3345, 0.5276], ["Si", 0.1666, 0.6666, 0.4904], ["Si", 0.3331, 0.9998, 0.4903], ["Si", 0.1669, 0.1668, 0.4905], ["Si", 0.3336, 0.5006, 0.4901], ["Si", 0.5009, 0.8333, 0.4907], ["Si", 0.5002, 0.3338, 0.4899], ["Si", 0.6672, 0.6665, 0.4907], ["Si", 0.8337, 0.0005, 0.491], ["Si", 0.6666, 0.1659, 0.4903], ["Si", 0.8335, 0.5006, 0.4903], ["Si", 0.0007, 0.8345, 0.491], ["Si", 0.0, 0.3332, 0.4904], ["C", 0.1667, 0.5, 0.478], ["C", 0.3333, 0.8333, 0.478], ["C", 0.1667, 1.0, 0.478], ["C", 0.3333, 0.3333, 0.478], ["C", 0.5, 0.6667, 0.478], ["C", 0.5, 0.1667, 0.478], ["C", 0.6667, 0.5, 0.478], ["C", 0.8333, 0.8333, 0.478], ["C", 0.6667, 1.0, 0.478], ["C", 0.8333, 0.3333, 0.478], ["C", 0.0, 0.6667, 0.478], ["C", 0.0, 0.1667, 0.478], ["Si", 0.1667, 0.5, 0.4407], ["Si", 0.3333, 0.8333, 0.4407], ["Si", 0.1667, 1.0, 0.4407], ["Si", 0.3333, 0.3333, 0.4407], ["Si", 0.5, 0.6667, 0.4407], ["Si", 0.5, 0.1667, 0.4407], ["Si", 0.6667, 0.5, 0.4407], ["Si", 0.8333, 0.8333, 0.4407], ["Si", 0.6667, 1.0, 0.4407], ["Si", 0.8333, 0.3333, 0.4407], ["Si", 0.0, 0.6667, 0.4407], ["Si", 0.0, 0.1667, 0.4407], ["C", 0.1667, 0.6667, 0.4282], ["C", 0.3333, 0.0, 0.4282], ["C", 0.1667, 0.1667, 0.4282], ["C", 0.3333, 0.5, 0.4282], ["C", 0.5, 0.8333, 0.4282], ["C", 0.5, 0.3333, 0.4282], ["C", 0.6667, 0.6667, 0.4282], ["C", 0.8333, 0.0, 0.4282], ["C", 0.6667, 0.1667, 0.4282], ["C", 0.8333, 0.5, 0.4282], ["C", 0.0, 0.8333, 0.4282], ["C", 0.0, 0.3333, 0.4282], ["Si", 0.1667, 0.6667, 0.3911], ["Si", 0.3333, 0.0, 0.3911], ["Si", 0.1667, 0.1667, 0.3911], ["Si", 0.3333, 0.5, 0.3911], ["Si", 0.5, 0.8333, 0.3911], ["Si", 0.5, 0.3333, 0.3911], ["Si", 0.6667, 0.6667, 0.3911], ["Si", 0.8333, 0.0, 0.3911], ["Si", 0.6667, 0.1667, 0.3911], ["Si", 0.8333, 0.5, 0.3911], ["Si", 0.0, 0.8333, 0.3911], ["Si", 0.0, 0.3333, 0.3911], ["C", 1.0, 0.5, 0.3788], ["C", 0.1667, 0.8333, 0.3788], ["C", 0.0, 0.0, 0.3788], ["C", 0.1667, 0.3333, 0.3788], ["C", 0.3333, 0.6667, 0.3788], ["C", 0.3333, 0.1667, 0.3788], ["C", 0.5, 0.5, 0.3788], ["C", 0.6667, 0.8333, 0.3788], ["C", 0.5, 1.0, 0.3788], ["C", 0.6667, 0.3333, 0.3788], ["C", 0.8333, 0.6667, 0.3788], ["C", 0.8333, 0.1667, 0.3788], ["Si", 1.0, 0.5, 0.3415], ["Si", 0.1667, 0.8333, 0.3415], ["Si", 0.0, 0.0, 0.3415], ["Si", 0.1667, 0.3333, 0.3415], ["Si", 0.3333, 0.6667, 0.3415], ["Si", 0.3333, 0.1667, 0.3415], ["Si", 0.5, 0.5, 0.3415], ["Si", 0.6667, 0.8333, 0.3415], ["Si", 0.5, 1.0, 0.3415], ["Si", 0.6667, 0.3333, 0.3415], ["Si", 0.8333, 0.6667, 0.3415], ["Si", 0.8333, 0.1667, 0.3415], ["C", 0.1667, 0.6667, 0.329], ["C", 0.3333, 0.0, 0.329], ["C", 0.1667, 0.1667, 0.329], ["C", 0.3333, 0.5, 0.329], ["C", 0.5, 0.8333, 0.329], ["C", 0.5, 0.3333, 0.329], ["C", 0.6667, 0.6667, 0.329], ["C", 0.8333, 0.0, 0.329], ["C", 0.6667, 0.1667, 0.329], ["C", 0.8333, 0.5, 0.329], ["C", 0.0, 0.8333, 0.329], ["C", 0.0, 0.3333, 0.329], ["H", 0.1667, 0.6667, 0.308], ["H", 0.3333, 0.0, 0.308], ["H", 0.1667, 0.1667, 0.308], ["H", 0.3333, 0.5, 0.308], ["H", 0.5, 0.8333, 0.308], ["H", 0.5, 0.3333, 0.308], ["H", 0.6667, 0.6667, 0.308], ["H", 0.8333, 0.0, 0.308], ["H", 0.6667, 0.1667, 0.308], ["H", 0.8333, 0.5, 0.308], ["H", 0.0, 0.8333, 0.308], ["H", 0.0, 0.3333, 0.308], ["Si", 0.0013, 0.5062, 0.9987], ["Si", 0.1713, 0.8349, 0.0], ["Si", 0.9994, 0.0007, 0.0003], ["Si", 0.1661, 0.3339, 0.0006], ["Si", 0.3337, 0.6652, 0.0009], ["Si", 0.3334, 0.1677, 0.0007], ["Si", 0.5018, 0.5003, 0.9986], ["Si", 0.6692, 0.8363, 0.0011], ["Si", 0.4987, 0.0011, 0.9995], ["Si", 0.6708, 0.3343, 0.9996], ["Si", 0.8294, 0.6666, 0.9979], ["Si", 0.8338, 0.1671, 0.0013], ["C", 0.1689, 0.668, 0.0125], ["C", 0.3344, 0.0024, 0.0125], ["C", 0.166, 0.1667, 0.0125], ["C", 0.3343, 0.4994, 0.0119], ["C", 0.5006, 0.8346, 0.012], ["C", 0.5018, 0.3339, 0.0118], ["C", 0.6657, 0.668, 0.012], ["C", 0.835, 0.0012, 0.0131], ["C", 0.6662, 0.1655, 0.0122], ["C", 0.834, 0.5029, 0.0119], ["C", 0.0011, 0.8337, 0.0109], ["C", 0.0005, 0.3365, 0.0118], ["Si", 0.1666, 0.6665, 0.0495], ["Si", 0.3337, 0.0005, 0.0496], ["Si", 0.1663, 0.1663, 0.0498], ["Si", 0.3337, 0.4999, 0.0494], ["Si", 0.5, 0.8336, 0.0495], ["Si", 0.5007, 0.3337, 0.0492], ["Si", 0.6663, 0.6663, 0.0493], ["Si", 0.8337, 1.0, 0.05], ["Si", 0.6661, 0.1662, 0.0495], ["Si", 0.8334, 0.5008, 0.049], ["Si", 0.0, 0.833, 0.049], ["Si", 0.0, 0.3343, 0.0494], ["C", 0.1667, 0.5, 0.0619], ["C", 0.3333, 0.8333, 0.0619], ["C", 0.1667, 1.0, 0.0619], ["C", 0.3333, 0.3333, 0.0619], ["C", 0.5, 0.6667, 0.0619], ["C", 0.5, 0.1667, 0.0619], ["C", 0.6667, 0.5, 0.0619], ["C", 0.8333, 0.8333, 0.0619], ["C", 0.6667, 1.0, 0.0619], ["C", 0.8333, 0.3333, 0.0619], ["C", 0.0, 0.6667, 0.0619], ["C", 0.0, 0.1667, 0.0619], ["Si", 0.1667, 0.5, 0.0992], ["Si", 0.3333, 0.8333, 0.0992], ["Si", 0.1667, 1.0, 0.0992], ["Si", 0.3333, 0.3333, 0.0992], ["Si", 0.5, 0.6667, 0.0992], ["Si", 0.5, 0.1667, 0.0992], ["Si", 0.6667, 0.5, 0.0992], ["Si", 0.8333, 0.8333, 0.0992], ["Si", 0.6667, 1.0, 0.0992], ["Si", 0.8333, 0.3333, 0.0992], ["Si", 0.0, 0.6667, 0.0992], ["Si", 0.0, 0.1667, 0.0992], ["C", 0.1667, 0.6667, 0.1116], ["C", 0.3333, 0.0, 0.1116], ["C", 0.1667, 0.1667, 0.1116], ["C", 0.3333, 0.5, 0.1116], ["C", 0.5, 0.8333, 0.1116], ["C", 0.5, 0.3333, 0.1116], ["C", 0.6667, 0.6667, 0.1116], ["C", 0.8333, 0.0, 0.1116], ["C", 0.6667, 0.1667, 0.1116], ["C", 0.8333, 0.5, 0.1116], ["C", 0.0, 0.8333, 0.1116], ["C", 0.0, 0.3333, 0.1116], ["Si", 0.1667, 0.6667, 0.1488], ["Si", 0.3333, 0.0, 0.1488], ["Si", 0.1667, 0.1667, 0.1488], ["Si", 0.3333, 0.5, 0.1488], ["Si", 0.5, 0.8333, 0.1488], ["Si", 0.5, 0.3333, 0.1488], ["Si", 0.6667, 0.6667, 0.1488], ["Si", 0.8333, 0.0, 0.1488], ["Si", 0.6667, 0.1667, 0.1488], ["Si", 0.8333, 0.5, 0.1488], ["Si", 0.0, 0.8333, 0.1488], ["Si", 0.0, 0.3333, 0.1488], ["C", 1.0, 0.5, 0.1611], ["C", 0.1667, 0.8333, 0.1611], ["C", 0.0, 0.0, 0.1611], ["C", 0.1667, 0.3333, 0.1611], ["C", 0.3333, 0.6667, 0.1611], ["C", 0.3333, 0.1667, 0.1611], ["C", 0.5, 0.5, 0.1611], ["C", 0.6667, 0.8333, 0.1611], ["C", 0.5, 1.0, 0.1611], ["C", 0.6667, 0.3333, 0.1611], ["C", 0.8333, 0.6667, 0.1611], ["C", 0.8333, 0.1667, 0.1611], ["Si", 1.0, 0.5, 0.1984], ["Si", 0.1667, 0.8333, 0.1984], ["Si", 0.0, 0.0, 0.1984], ["Si", 0.1667, 0.3333, 0.1984], ["Si", 0.3333, 0.6667, 0.1984], ["Si", 0.3333, 0.1667, 0.1984], ["Si", 0.5, 0.5, 0.1984], ["Si", 0.6667, 0.8333, 0.1984], ["Si", 0.5, 1.0, 0.1984], ["Si", 0.6667, 0.3333, 0.1984], ["Si", 0.8333, 0.6667, 0.1984], ["Si", 0.8333, 0.1667, 0.1984], ["C", 0.1667, 0.6667, 0.2108], ["C", 0.3333, 0.0, 0.2108], ["C", 0.1667, 0.1667, 0.2108], ["C", 0.3333, 0.5, 0.2108], ["C", 0.5, 0.8333, 0.2108], ["C", 0.5, 0.3333, 0.2108], ["C", 0.6667, 0.6667, 0.2108], ["C", 0.8333, 0.0, 0.2108], ["C", 0.6667, 0.1667, 0.2108], ["C", 0.8333, 0.5, 0.2108], ["C", 0.0, 0.8333, 0.2108], ["C", 0.0, 0.3333, 0.2108], ["H", 0.1667, 0.6667, 0.2319], ["H", 0.3333, 0.0, 0.2319], ["H", 0.1667, 0.1667, 0.2319], ["H", 0.3333, 0.5, 0.2319], ["H", 0.5, 0.8333, 0.2319], ["H", 0.5, 0.3333, 0.2319], ["H", 0.6667, 0.6667, 0.2319], ["H", 0.8333, 0.0, 0.2319], ["H", 0.6667, 0.1667, 0.2319], ["H", 0.8333, 0.5, 0.2319], ["H", 0.0, 0.8333, 0.2319], ["H", 0.0, 0.3333, 0.2319], ["Nb", 0.3261, 0.8701, 0.8413], ["Nb", 0.3996, 0.1766, 0.7381], ["O", 0.6664, 0.329, 0.5709], ["O", 0.6794, 0.2181, 0.6713], ["Nb", 0.349, 0.8159, 0.9459], ["O", 0.4808, 0.4868, 0.5713], ["O", 0.4358, 0.102, 0.7052], ["O", 0.7455, 0.0691, 0.7398], ["Ca", 0.5221, 0.3285, 0.9418], ["Nb", 0.3334, 0.4752, 0.5995], ["Nb", 0.8414, 0.858, 0.7925], ["O", 0.6639, 0.8285, 0.7872], ["O", 0.8705, 0.8346, 0.8285], ["Ca", 0.1363, 0.7157, 0.6635], ["Ca", 0.4177, 0.093, 0.6597], ["O", 0.9937, 0.0134, 0.9668], ["O", 0.9706, 0.4716, 0.6692], ["O", 0.9979, 0.3494, 0.8815], ["Nb", 0.401, 0.0746, 0.5964], ["O", 0.2328, 0.9811, 0.7384], ["O", 0.2565, 0.0145, 0.6203], ["O", 0.6869, 0.8578, 0.968], ["O", 0.5258, 0.159, 0.7604], ["O", 0.6127, 0.2744, 0.9014], ["Ca", 0.926, 0.651, 0.8228], ["O", 0.7957, 0.8762, 0.9179], ["O", 0.0357, 0.2843, 0.7305], ["O", 0.2991, 0.0082, 0.8638], ["O", 0.4404, 0.8388, 0.863], ["O", 0.4817, 0.9879, 0.967], ["O", 0.8207, 0.6731, 0.9663], ["O", 0.9983, 0.7945, 0.8842], ["Ca", 0.5753, 0.0202, 0.8928], ["O", 0.836, 0.1927, 0.573], ["O", 0.1411, 0.7039, 0.841], ["O", 0.8809, 0.7168, 0.7809], ["O", 0.1448, 0.9355, 0.6735], ["O", 0.5039, 0.4977, 0.9667], ["O", 0.0187, 0.1538, 0.9244], ["Ca", 0.6662, 0.5777, 0.5993], ["O", 0.4857, 0.5414, 0.6966], ["Nb", 0.6469, 0.529, 0.7004], ["Ca", 0.0213, 0.8679, 0.6013], ["Ca", 0.8523, 0.3402, 0.9423], ["O", 0.8644, 0.2807, 0.6235], ["O", 0.3486, 0.1705, 0.5714], ["O", 0.7875, 0.6869, 0.7171], ["Nb", 0.8007, 0.3824, 0.6527], ["O", 0.9927, 0.4984, 0.573], ["O", 0.3315, 0.6642, 0.5725], ["O", 0.8034, 0.5028, 0.8557], ["Nb", 0.1943, 0.2013, 0.9442], ["O", 0.3234, 0.1705, 0.9678], ["O", 0.4167, 0.8376, 0.7359], ["Ca", 0.5859, 0.6732, 0.9369], ["O", 0.4058, 0.9224, 0.8092], ["O", 0.2134, 0.7553, 0.918], ["O", 0.0483, 0.6868, 0.6209], ["Ca", 0.6812, 0.2081, 0.7153], ["O", 0.1824, 0.0211, 0.9216], ["Ca", 0.7903, 0.818, 0.8725], ["Nb", 0.1875, 0.6806, 0.6003], ["O", 0.7758, 0.4573, 0.6171], ["O", 0.3261, 0.3238, 0.9219], ["O", 0.4969, 0.6245, 0.6161], ["O", 0.8927, 0.5209, 0.9112], ["O", 0.5971, 0.3644, 0.7213], ["O", 0.8511, 0.6775, 0.573], ["Nb", 0.9283, 0.1624, 0.8896], ["O", 0.1686, 0.3231, 0.9681], ["O", 0.9621, 0.0142, 0.768], ["O", 0.7831, 0.1249, 0.9184], ["O", 0.1911, 0.8341, 0.9679], ["O", 0.5497, 0.1764, 0.6189], ["Nb", 0.3129, 0.8779, 0.7129], ["O", 0.1996, 0.2269, 0.6772], ["O", 0.0051, 0.519, 0.9669], ["O", 0.1752, 0.3481, 0.5715], ["Ca", 0.0876, 0.6007, 0.8833], ["O", 0.4934, 0.9927, 0.5727], ["Nb", 0.8255, 0.3528, 0.5927], ["O", 0.6773, 0.3259, 0.9678], ["Ca", 0.5498, 0.8472, 0.6014], ["O", 0.3192, 0.2908, 0.7418], ["O", 0.0482, 0.0788, 0.8755], ["O", 0.3408, 0.6689, 0.9676], ["Ca", 0.542, 0.9527, 0.7711], ["O", 0.6549, 0.5804, 0.8988], ["Ca", 0.9963, 0.7922, 0.7367], ["Nb", 0.0575, 0.0438, 0.6716], ["O", 0.9764, 0.0159, 0.6381], ["O", 0.1234, 0.7228, 0.7113], ["Ca", 0.0009, 0.7189, 0.9406], ["O", 0.0118, 0.0211, 0.5735], ["O", 0.3642, 0.8671, 0.6782], ["O", 0.9436, 0.0043, 0.7051], ["O", 0.1815, 0.8312, 0.5733], ["Ca", 0.2608, 0.3957, 0.7094], ["Nb", 0.1441, 0.9812, 0.8866], ["Nb", 0.8305, 0.0067, 0.9448], ["O", 0.1812, 0.5115, 0.6142], ["Ca", 0.0302, 0.1873, 0.6038], ["O", 0.3425, 0.8162, 0.6187], ["Nb", 0.7316, 0.4643, 0.8896], ["Nb", 0.9265, 0.095, 0.7361], ["O", 0.834, 0.1584, 0.9688], ["O", 0.7722, 0.0344, 0.8697], ["O", 0.2953, 0.3166, 0.6169], ["O", 0.5011, 0.8433, 0.924], ["O", 0.7199, 0.5008, 0.6675], ["O", 0.6793, 0.8249, 0.5727]]}, "definitions": "The barrier for holes is the channel's valence edge less the insulator's, and that for electrons is the insulator's conduction edge less the channel's. By our own rule, the glass's valence edge passes over one filled level for every 20 anions, which in oxides usually puts it 0.2 to 0.7 eV under the highest, and with nitrogen can put it further. Its conduction edge passes over up to as many empty levels that are spread over fewer than ten atoms.", "run_times": ["r²SCAN and HSE06 on the channel's crystal (8 atoms): 8 s on 16 vCPUs (Intel Xeon).", "melt, quench and vibrations of the glass with PET-MAD, 6 runs (99 atoms): 1,328 to 2,521 s each on 4 vCPUs (AMD EPYC, Intel Xeon).", "r²SCAN relaxation of the glass in the DFT code, 6 runs (99 atoms): 115 to 807 s each on 16 vCPUs (AMD EPYC, Intel Xeon).", "levels of the glass in the DFT code, once with HSE06 and twice with dielectric-dependent PBE0, 6 runs (99 atoms): 326 to 483 s each on 16 vCPUs (AMD EPYC, Intel Xeon).", "melt and quench of the insulator on the channel with PET-MAD, 10 runs (279 atoms): 787 to 3,043 s each on 16 vCPUs (AMD EPYC, Intel Xeon).", "r²SCAN relaxation of the stack in the DFT code, 10 runs (375 atoms): 302 to 831 s each on 16 vCPUs (Intel Xeon)."]}